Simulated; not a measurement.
{"formula": "EuCoGeN", "space_group": "P4/nmm", "property": "relaxed structure and formation energy", "method": {"name": "r²SCAN", "program": "dft", "known_error": "On compounds other than oxides and halides in our tests, it missed measured formation enthalpies by 0.06 eV per atom and volumes by 1.6% on average. Its competing phases and elements may have used any of our builds. Put on one zero, their energies agreed within 0.13 meV per atom in nine of ten, but about one magnetic run in fifty ended in another state."}, "notes": ["A learned potential took the relaxation's first steps, and DFT finished it. No distortion of lower symmetry was looked for, except any that an order of spins or orbitals brings, so the crystal may be unstable against one.", "The hull is built from a list of measured and predicted phases of these elements, in the same method. Most of those were relaxed by a learned potential and then loosely by DFT, which in a few left the potential's cell as it was.", "In our tests the cohesive energies of 22 transition metals missed by 0.4 eV per atom on average, and a compound carries its elements' errors in proportion.", "The states at the Fermi level are averaged over about 0.1 eV.", "Our list of phases has no other structure of this formula, so none was compared.", "r²SCAN puts Eu's filled 4f levels too high, which narrows the gap of a compound of divalent Eu or closes it, and its volume can be 5% too small. It also binds trivalent Eu too weakly, by about 0.6 eV for each Eu atom beyond its usual error, in our test against measurement.", "r²SCAN can choose the wrong magnetic order in a metal."], "caution": "Some of these results are doubtful; see the notes after them.", "values": {"formation_energy_eV_per_atom": -0.685, "energy_above_hull_meV_per_atom": 0, "cohesive_energy_eV_per_atom": 4.58, "band_gap_eV": 0.0, "states_at_fermi_level_per_eV_per_atom": 0.77, "unenhanced_sommerfeld_coefficient_mJ_per_K2_per_mol_of_atoms": 1.81, "density_g_per_cm3": 8.16, "volume_Å3_per_atom": 15.14, "magnetic_order": "antiferromagnetic", "kind_of_order_is_decided_in_this_method": false, "net_moment_μB_per_formula_unit": 0.0, "dimensions_of_bonding": 3, "is_polar": false, "nearest_neighbours_Å": {"Ge–N": 1.87, "Co–Ge": 2.29, "Eu–N": 2.38}, "neighbours": {"Eu": "5 N (1 at 2.38 and 4 at 2.65 Å), 4 Ge at 3.16 Å, 4 Co at 3.57 Å and 8 Eu (4 at 3.67 and 4 at 3.75 Å)", "Co": "4 Ge at 2.29 Å and 4 Co at 2.65 Å", "Ge": "1 N at 1.87 Å, 4 Co at 2.29 Å and 4 Eu at 3.16 Å", "N": "1 Ge at 1.87 Å and 5 Eu (1 at 2.38 and 4 at 2.65 Å) [NGeEu₅ octahedron, uneven bonds, angles 87 to 93°]"}, "shortest_distances_of_other_pairs_Å": {"Ge–Ge": 3.74}, "lowest_mixture_of_other_formulas": [{"formula": "Eu2GeN3", "space_group": "C2/c", "share_of_atoms": 0.3, "formation_energy_eV_per_atom": -0.952, "structure_is_by_analogy": true}, {"formula": "EuCo2Ge2", "space_group": "I4/mmm", "share_of_atoms": 0.25, "formation_energy_eV_per_atom": -0.427, "structure_is_from": "the Materials Project"}, {"formula": "Eu2CoN2", "space_group": "I4/mmm", "share_of_atoms": 0.25, "formation_energy_eV_per_atom": -0.966, "structure_is_by_analogy": true}, {"formula": "CoGe", "space_group": "Pnma", "share_of_atoms": 0.2, "formation_energy_eV_per_atom": -0.104, "structure_is_by_analogy": true}], "energy_above_that_mixture_meV_per_atom": -30}, "structure": {"origin_choice": 2, "cell": {"a": 3.749, "c": 8.619}, "sites": [["Eu", "2c", 0.25, 0.25, 0.3532], ["Co", "2a", 0.75, 0.25, 0], ["Ge", "2c", 0.25, 0.25, 0.8469], ["N", "2c", 0.25, 0.25, 0.6299]], "relaxed_in": "r²SCAN", "before_relaxation": {"source": "a guess, made by putting other elements into another crystal's structure, and relaxing or resizing it with learned potentials", "space_group": "P4/nmm", "origin_choice": 2, "cell": {"a": 3.758, "c": 8.59}, "sites": [["Eu", "2c", 0.25, 0.25, 0.3538], ["Co", "2a", 0.75, 0.25, 0], ["Ge", "2c", 0.25, 0.25, 0.8477], ["N", "2c", 0.25, 0.25, 0.6301]]}}, "notes_on_the_results": {"notes": ["Through its 5 N, Eu shares edges with 8 Eu, and corners with 4 Eu (Eu–N–Eu 174°). That count leaves out Co and Ge.", "The formation energy is relative to distorted bcc Eu (antiferromagnetic in r²SCAN), ferromagnetic fcc Co (lower in r²SCAN than its usual form), diamond Ge and N₂ molecules.", "The relaxed crystal is itself among the listed phases, one built by analogy with a form of LaCoGeN.", "Its Eu has a moment of about 6 μB, which marks it as trivalent, or nearly so. The real trivalent ion has no moment in its ground state, since its orbital moment, which is left out here, cancels its spin. r²SCAN also puts its one empty majority-spin 4f level at or just above the Fermi level, which closes any real gap or makes it far too narrow.", "The magnetic order is undecided, since the lowest states are too close to rank with confidence."]}, "run_times": {"relaxation_and_ground_state": ["The learned potential PET-OMat, first guess at the structure, which DFT may not use (8 atoms): 9 s on 4 vCPUs (AMD EPYC).", "r²SCAN single point, 8 runs (8 atoms, spin-polarised): from 14 s (384 k-points, light settings) to 35 s (784 k-points) on 4 vCPUs, summing to 3.0 min.", "r²SCAN single point, 9 runs (spin-polarised, light settings): from 9 s (16 atoms, 192 k-points) to 35 s (32 atoms, 128 k-points) on 16 vCPUs, summing to 2.3 min.", "r²SCAN relaxation, 4 runs (spin-polarised): from 18 s (8 atoms, 294 k-points, 6 steps) to 56 s (16 atoms, 196 k-points, 6 steps) on 16 vCPUs, summing to 2.5 min.", "r²SCAN single point with band energies (16 atoms, 392 k-points, bands at 210 k-points, spin-polarised): 3.1 min on 16 vCPUs (Intel Xeon).", "Together these used 2.3 vCPU-hours."]}}